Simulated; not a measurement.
{"series": "A free film of a compound in the phase monoclinic (P2₁/c) with (010) faces, 12 layers of cations thick, at its crystal's own lattice, bare", "what_changes": "the compound", "about": "These values are gathered from the members' own records, and the series may have further members that aren't given here. A pair of members is compared in the methods that have both. The methods disagree on it if two put it in opposite orders, each by more than any stated margin, and it's otherwise too close to tell if one is within that margin. Signs are counted likewise. A percentage is null where the mean size is within the margin. Agreement between methods doesn't show that they're right.", "quantities": [{"quantity": "the mean surface energy of its two faces, in J/m²", "methods_and_checks": ["Single points, in VASP unless another code is named, on r²SCAN+rVV10 structures that the learned potential PET-MAD searched, at 0 K with static nuclei. One-shot HSE06 is HSE06's energy and levels on r²SCAN+rVV10's orbitals, without self-consistency. r²SCAN+rVV10's bare surface energies, as means over Wulff shapes, against 17 measured on oxides, nearly all by calorimetry on powders: 28% off on average (our mark is 25%), and 7 are too large in size; the changes between them are 79% off (mark 50%), and 37 of 49 go the right way. This missed our marks. The measurements disagree too: monoclinic ZrO2 has 3.45 J/m² by its heat of solution (Radha et al., 2009), and 1.93 by that of adsorbing water (Drazin and Castro, 2015). r²SCAN+rVV10's shifts of the outer atoms, against 18 from diffraction on TiO2, Al2O3, MgO and ZnO: 64% off on average (our mark is 40%), and 12 are too large in size; 16 of 18 have the right sign. This missed our marks. A search with twice the effort, from another seed, found a lower form, by over 0.02 J/m², in 0 of 40 bare films that keep their phase. The largest gain was 0.00 J/m², or 0% of their mean surface energy. The records give the forms so found, but a film with no such start may have missed as much."], "members": [{"member": "HfO2", "r²SCAN+rVV10": 1.818, "r²SCAN": 1.586, "PBEsol": 1.498, "LDA": 1.75, "one-shot HSE06": 1.456}, {"member": "ZrO2", "r²SCAN+rVV10": 1.624, "r²SCAN": 1.41, "PBEsol": 1.35, "LDA": 1.597, "one-shot HSE06": 1.32}, {"member": "Hf0.5Zr0.5O2", "r²SCAN+rVV10": 1.71, "r²SCAN": 1.486, "PBEsol": 1.416, "LDA": 1.667, "one-shot HSE06": 1.38}], "agreement": {"margin": 0.02, "all methods": {"on_each_member's_sign": {"agree": 3, "disagree": 0}, "on_each_pair's_order": {"agree": 3, "disagree": 0}}, "r²SCAN against r²SCAN+rVV10": {"on_each_member's_sign": {"agree": 3, "disagree": 0}, "on_each_pair's_order": {"agree": 3, "disagree": 0}, "mean_difference": -0.223, "mean_absolute_difference_as_percent_of_the_mean_size": 13.0, "mean_absolute_difference_in_changes_between_members_as_percent_of_their_mean_size": 9.3}, "PBEsol against r²SCAN+rVV10": {"on_each_member's_sign": {"agree": 3, "disagree": 0}, "on_each_pair's_order": {"agree": 3, "disagree": 0}, "mean_difference": -0.296, "mean_absolute_difference_as_percent_of_the_mean_size": 17.2, "mean_absolute_difference_in_changes_between_members_as_percent_of_their_mean_size": 23.7}, "LDA against r²SCAN+rVV10": {"on_each_member's_sign": {"agree": 3, "disagree": 0}, "on_each_pair's_order": {"agree": 3, "disagree": 0}, "mean_difference": -0.046, "mean_absolute_difference_as_percent_of_the_mean_size": 2.7, "mean_absolute_difference_in_changes_between_members_as_percent_of_their_mean_size": 21.1}, "one-shot HSE06 against r²SCAN+rVV10": {"on_each_member's_sign": {"agree": 3, "disagree": 0}, "on_each_pair's_order": {"agree": 3, "disagree": 0}, "mean_difference": -0.332, "mean_absolute_difference_as_percent_of_the_mean_size": 19.3, "mean_absolute_difference_in_changes_between_members_as_percent_of_their_mean_size": 29.9}}}, {"quantity": "the film's energy over the compound's usual crystal, in meV per cation", "methods_and_checks": ["Single points, in VASP unless another code is named, on r²SCAN+rVV10 structures that the learned potential PET-MAD searched, at 0 K with static nuclei. One-shot HSE06 is HSE06's energy and levels on r²SCAN+rVV10's orbitals, without self-consistency. r²SCAN+rVV10's bare surface energies, as means over Wulff shapes, against 17 measured on oxides, nearly all by calorimetry on powders: 28% off on average (our mark is 25%), and 7 are too large in size; the changes between them are 79% off (mark 50%), and 37 of 49 go the right way. This missed our marks. The measurements disagree too: monoclinic ZrO2 has 3.45 J/m² by its heat of solution (Radha et al., 2009), and 1.93 by that of adsorbing water (Drazin and Castro, 2015). r²SCAN+rVV10's shifts of the outer atoms, against 18 from diffraction on TiO2, Al2O3, MgO and ZnO: 64% off on average (our mark is 40%), and 12 are too large in size; 16 of 18 have the right sign. This missed our marks. A search with twice the effort, from another seed, found a lower form, by over 0.02 J/m², in 0 of 40 bare films that keep their phase. The largest gain was 0.00 J/m², or 0% of their mean surface energy. The records give the forms so found, but a film with no such start may have missed as much."], "members": [{"member": "HfO2", "r²SCAN+rVV10": 249.2, "r²SCAN": 217.4, "PBEsol": 205.3, "LDA": 239.8, "one-shot HSE06": 199.6}, {"member": "ZrO2", "r²SCAN+rVV10": 226.4, "r²SCAN": 196.5, "PBEsol": 188.2, "LDA": 222.6, "one-shot HSE06": 184.0}, {"member": "Hf0.5Zr0.5O2", "r²SCAN+rVV10": 236.3, "r²SCAN": 205.3, "PBEsol": 195.6, "LDA": 230.3, "one-shot HSE06": 190.7}], "agreement": {"margin": 3.0, "all methods": {"on_each_member's_sign": {"agree": 3, "disagree": 0}, "on_each_pair's_order": {"agree": 3, "disagree": 0}}, "r²SCAN against r²SCAN+rVV10": {"on_each_member's_sign": {"agree": 3, "disagree": 0}, "on_each_pair's_order": {"agree": 3, "disagree": 0}, "mean_difference": -30.9, "mean_absolute_difference_as_percent_of_the_mean_size": 13.0, "mean_absolute_difference_in_changes_between_members_as_percent_of_their_mean_size": 8.3}, "PBEsol against r²SCAN+rVV10": {"on_each_member's_sign": {"agree": 3, "disagree": 0}, "on_each_pair's_order": {"agree": 3, "disagree": 0}, "mean_difference": -40.9, "mean_absolute_difference_as_percent_of_the_mean_size": 17.2, "mean_absolute_difference_in_changes_between_members_as_percent_of_their_mean_size": 25.0}, "LDA against r²SCAN+rVV10": {"on_each_member's_sign": {"agree": 3, "disagree": 0}, "on_each_pair's_order": {"agree": 3, "disagree": 0}, "mean_difference": -6.4, "mean_absolute_difference_as_percent_of_the_mean_size": 2.7, "mean_absolute_difference_in_changes_between_members_as_percent_of_their_mean_size": 24.6}, "one-shot HSE06 against r²SCAN+rVV10": {"on_each_member's_sign": {"agree": 3, "disagree": 0}, "on_each_pair's_order": {"agree": 3, "disagree": 0}, "mean_difference": -45.9, "mean_absolute_difference_as_percent_of_the_mean_size": 19.3, "mean_absolute_difference_in_changes_between_members_as_percent_of_their_mean_size": 31.6}}}, {"quantity": "the film's gap, in eV", "methods_and_checks": ["Single points, in VASP unless another code is named, on r²SCAN+rVV10 structures that the learned potential PET-MAD searched, at 0 K with static nuclei. One-shot HSE06 is HSE06's energy and levels on r²SCAN+rVV10's orbitals, without self-consistency. The crystals' ionisation energies in HSE06, one-shot or self-consistent, against 9 from photoemission on oxides and GaN: 7% off on average (our mark is 10%), and 3 are too large in size; the changes between them are 71% off (mark 50%), and 24 of 27 go the right way. This missed our marks. A search with twice the effort, from another seed, found a lower form, by over 0.02 J/m², in 0 of 40 bare films that keep their phase. The largest gain was 0.00 J/m², or 0% of their mean surface energy. The records give the forms so found, but a film with no such start may have missed as much. One-shot gaps are wider than self-consistent ones by 10% in TiO2, 32% in CeO2, and within 5% of them in our other compounds that had both."], "members": [{"member": "HfO2", "r²SCAN+rVV10": 4.28, "one-shot HSE06": 5.5}, {"member": "ZrO2", "r²SCAN+rVV10": 3.91, "one-shot HSE06": 5.1}, {"member": "Hf0.5Zr0.5O2", "r²SCAN+rVV10": 4.03, "one-shot HSE06": 5.23}], "agreement": {"margin": 0.05, "one-shot HSE06 against r²SCAN+rVV10": {"on_each_member's_sign": {"agree": 3, "disagree": 0}, "on_each_pair's_order": {"agree": 3, "disagree": 0}, "mean_difference": 1.2, "mean_absolute_difference_as_percent_of_the_mean_size": 29.5, "mean_absolute_difference_in_changes_between_members_as_percent_of_their_mean_size": 8.1}}}, {"quantity": "the crystal's ionisation energy through the film's faces, as their mean, in eV", "methods_and_checks": ["Single points, in VASP unless another code is named, on r²SCAN+rVV10 structures that the learned potential PET-MAD searched, at 0 K with static nuclei. One-shot HSE06 is HSE06's energy and levels on r²SCAN+rVV10's orbitals, without self-consistency. The crystals' ionisation energies in HSE06, one-shot or self-consistent, against 9 from photoemission on oxides and GaN: 7% off on average (our mark is 10%), and 3 are too large in size; the changes between them are 71% off (mark 50%), and 24 of 27 go the right way. This missed our marks. A search with twice the effort, from another seed, found a lower form, by over 0.02 J/m², in 0 of 40 bare films that keep their phase. The largest gain was 0.00 J/m², or 0% of their mean surface energy. The records give the forms so found, but a film with no such start may have missed as much. One-shot gaps are wider than self-consistent ones by 10% in TiO2, 32% in CeO2, and within 5% of them in our other compounds that had both."], "members": [{"member": "HfO2", "r²SCAN+rVV10": 8.24, "one-shot HSE06": 8.98}, {"member": "ZrO2", "r²SCAN+rVV10": 8.06, "one-shot HSE06": 8.79}, {"member": "Hf0.5Zr0.5O2", "r²SCAN+rVV10": 8.14, "one-shot HSE06": 8.87}], "agreement": {"margin": 0.05, "one-shot HSE06 against r²SCAN+rVV10": {"on_each_member's_sign": {"agree": 3, "disagree": 0}, "on_each_pair's_order": {"agree": 3, "disagree": 0}, "mean_difference": 0.733, "mean_absolute_difference_as_percent_of_the_mean_size": 9.0, "mean_absolute_difference_in_changes_between_members_as_percent_of_their_mean_size": 5.6}}}, {"quantity": "the mean surface stress, in N/m", "methods_and_checks": ["Single points, in VASP unless another code is named, on r²SCAN+rVV10 structures that the learned potential PET-MAD searched, at 0 K with static nuclei. One-shot HSE06 is HSE06's energy and levels on r²SCAN+rVV10's orbitals, without self-consistency. It hasn't been checked against measurements. A search with twice the effort, from another seed, found a lower form, by over 0.02 J/m², in 0 of 40 bare films that keep their phase. The largest gain was 0.00 J/m², or 0% of their mean surface energy. The records give the forms so found, but a film with no such start may have missed as much."], "members": [{"member": "HfO2", "r²SCAN+rVV10": 2.98}, {"member": "ZrO2", "r²SCAN+rVV10": 2.7}, {"member": "Hf0.5Zr0.5O2", "r²SCAN+rVV10": 2.83}]}]}